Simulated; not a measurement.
{"material": "amorphous SiO₂/largely crystalline HfO₂ with an oxide layer of 50% Eu and 50% Zr", "family": "dipole layers between amorphous silica and largely crystalline hafnia", "design": {"dopant": "Zr", "codopant": "Eu", "share": 50}, "added_cations_1e14_per_cm2": {"Eu": 3.63, "Zr": 3.63}, "method": "Learned potentials made this structure. NEP89 quenched the two films, and PET-MAD relaxed them, and then, with every mass set to 25 u, melted the middle of the stack at 5000 K, held it at 3200 K for 4.5 ps, cooled it to 1400 K in 9 ps and then to 100 K, and relaxed it. r²SCAN in VASP at 420 eV (PAW, Γ point, dipole correction) then relaxed it for up to 12 steps, towards 0.12 eV/Å. Atoms tagged 0 stayed where the potentials put them, and those tagged 2 moved as one body. A threshold shift is the vacuum step of a blank, which is the same stack with a layer of HfO₂, less this stack's. The learned potential is poor for open 4f shells, so it melted Y in place of Eu, and only the DFT relaxation tells the two apart. There Eu is trivalent, with its 4f electrons held in the core, so their levels are left out of the gap. Our DFT code has no PAW file of Eu, Gd or Yb with 4f in the core, so VASP calculated these cells. The undoped ones are our DFT code's.", "check_against_measurements": "This method missed its check: for six elements, differences between mean shifts were 0.32 V off, where 0.25 was allowed and predicting no change gives 0.44. That supports a large change's direction, and not its size. The other quantities are unchecked. No measured shift was compared for Eu. No measured shift was compared for Zr.", "limits": "There is no silicon channel, gate metal or fixed charge, and the layer was put at the interface by hand. The potentials have no explicit long-range electrostatics. PET-MAD's energies favour large dipoles more than r²SCAN's do, so it probably exaggerates differences between layers. The slab's free faces can set its gap. The melt's height is fixed by an assumed volume for each oxide, which the added thickness mostly repeats.", "note": "This is one small glass. Its step scatters from glass to glass by 0.6 to 1.2 V, depending on the layer, so only the mean of many is a prediction. A state's shares are of its weight inside VASP's PAW spheres, and another division would give other shares.", "zero_of_the_shifts": "The blank only adds HfO₂ to HfO₂, which should shift nothing, yet its vacuum step lies 0.26 ± 0.05 V from that of the stack with no layer, for an unknown cause. So the zero of these shifts is unsure by about that much, and those from the blank were mostly more negative than the measured ones.", "threshold_shift_of_all_cells_V": {"mean": -0.274, "standard_error": 0.07, "cells": 127, "mean_from_the_stack_with_no_layer": -0.013}, "r2SCAN": {"vacuum_step_hafnia_less_silica_eV": -1.34, "slab_gap_eV": 4.305, "highest_filled_state_shares": {"O": 0.92, "Si": 0.0, "Hf": 0.05, "Eu": 0.02, "Zr": 0.01}, "lowest_empty_state_shares": {"O": 0.14, "Si": 0.0, "Hf": 0.81, "Eu": 0.02, "Zr": 0.02}, "threshold_shift_V": -0.518, "largest_force_left_eV_per_angstrom": 0.133, "dopants": {"Eu": {"effective_coordination_number": 5.67, "oxygen_bond_angstrom": 2.358, "share_of_its_oxygens_on_Si": 0.25, "share_of_its_oxygens_on_Hf": 0.6}, "Zr": {"effective_coordination_number": 5.44, "oxygen_bond_angstrom": 2.088, "share_of_its_oxygens_on_Si": 0.2, "share_of_its_oxygens_on_Hf": 0.6}}, "Si_O_Si_bridges": 45, "oxygens_on_one_Si": 6, "O_O_bonds": 0}, "structure_from_the_learned_potentials": {"cell_angstrom": [10.5, 10.5, 29.0], "elements": "O O Si O Si O O O O O Si Si O O O O O O O Si O O Si O O O O O Si O O O O Si O Si O Si O O Si O O O Si O O O Si O Si Si Si Si Si O O O O O O O O O Si Si Si Si O Si O Si Hf O O O Hf Hf O O O O O O Hf Hf O O O O O O O O O O O O O O O Hf Hf O O Hf Hf O O Hf Hf O O O Hf O O Hf Hf Hf O Hf O O O O O Hf O O Hf Hf O Hf O O O O Hf Hf O O Hf Hf Eu Eu O Zr O Zr O O O O O O Zr Eu Zr O O O O O O Eu", "tags": "0001001101111000001110110011010100000101011001001011111111001111100000001122122121212221211112212222221121111222212211221121211222112111121211121111111111111111111111", "positions_angstrom": [[3.497, 2.172, 6.232], [4.709, 10.22, 8.559], [0.591, 2.062, 8.594], [7.335, 2.521, 9.05], [2.102, 1.363, 6.242], [1.678, 7.81, 5.134], [0.448, 2.725, 10.122], [3.571, 3.342, 11.208], [9.574, 1.588, 8.25], [8.672, 0.848, 10.597], [7.158, 3.996, 9.632], [10.259, 4.189, 10.552], [6.058, 4.202, 10.804], [1.025, 2.388, 5.577], [9.637, 4.157, 6.325], [4.038, 8.484, 5.786], [7.383, 0.137, 8.201], [5.687, 0.768, 6.392], [4.839, 7.75, 10.826], [4.542, 4.622, 11.234], [0.162, 5.636, 9.864], [10.448, 8.305, 8.867], [4.522, 1.017, 9.513], [8.631, 4.249, 10.324], [1.365, 6.654, 7.515], [8.922, 6.267, 7.946], [8.677, 7.208, 10.514], [2.364, 7.778, 9.781], [2.509, 8.99, 5.892], [8.445, 9.316, 12.061], [2.26, 10.498, 5.367], [3.142, 1.013, 10.432], [4.19, 7.248, 8.163], [8.236, 1.189, 9.069], [9.948, 6.637, 5.599], [6.011, 10.142, 7.533], [7.526, 5.428, 5.905], [3.838, 7.089, 9.725], [5.747, 3.474, 6.307], [4.744, 7.526, 13.675], [4.978, 2.168, 6.847], [9.529, 7.16, 13.152], [2.117, 7.204, 14.764], [4.911, 2.234, 8.49], [9.001, 5.64, 6.454], [6.956, 7.317, 12.545], [5.216, 6.1, 6.267], [1.629, 1.094, 7.791], [1.034, 3.478, 13.312], [0.963, 3.523, 7.954], [5.458, 7.967, 12.298], [9.675, 6.842, 9.285], [5.688, 0.626, 12.203], [3.156, 1.936, 11.816], [8.49, 7.725, 12.05], [3.852, 5.531, 10.079], [4.492, 5.261, 12.69], [1.841, 2.116, 12.763], [6.573, 4.87, 8.36], [2.074, 9.091, 7.445], [7.125, 1.066, 12.758], [5.694, 0.961, 10.624], [0.06, 3.125, 14.581], [5.548, 9.561, 12.484], [8.56, 0.425, 12.187], [6.244, 4.941, 6.753], [4.938, 7.596, 6.795], [1.471, 7.997, 8.44], [6.199, 8.6, 7.067], [1.042, 6.544, 5.916], [1.518, 5.007, 5.632], [0.704, 3.779, 6.352], [9.915, 9.208, 19.627], [4.424, 2.679, 20.069], [6.288, 6.567, 22.05], [9.788, 4.044, 21.861], [6.339, 3.881, 19.784], [8.038, 5.452, 22.343], [8.033, 9.331, 23.796], [0.937, 2.66, 19.695], [6.288, 4.042, 21.859], [7.965, 5.257, 20.133], [2.787, 6.566, 22.052], [6.052, 10.471, 18.132], [4.537, 5.452, 22.342], [1.036, 0.204, 22.328], [8.04, 6.892, 23.863], [2.22, 4.303, 14.093], [9.786, 1.323, 22.042], [6.058, 2.624, 18.19], [6.166, 5.125, 18.026], [1.646, 0.833, 16.08], [4.548, 5.214, 20.132], [4.535, 9.332, 23.8], [4.537, 6.891, 23.866], [1.048, 5.21, 20.19], [6.284, 9.295, 21.847], [4.535, 4.078, 23.812], [9.787, 6.569, 22.041], [4.535, 1.636, 23.857], [9.788, 9.298, 21.845], [6.288, 8.041, 23.433], [8.062, 6.284, 17.837], [0.372, 9.07, 15.473], [2.787, 9.292, 21.846], [9.851, 4.037, 16.279], [9.647, 3.684, 19.852], [1.093, 10.477, 20.128], [9.66, 0.779, 13.27], [1.036, 5.452, 22.341], [9.788, 8.04, 23.428], [1.038, 4.078, 23.813], [1.036, 1.635, 23.859], [7.436, 2.031, 15.749], [2.787, 8.041, 23.434], [2.786, 1.319, 22.041], [9.575, 7.467, 18.583], [2.754, 9.054, 19.7], [9.787, 2.785, 23.441], [6.287, 2.784, 23.439], [2.747, 5.262, 18.227], [4.477, 1.347, 18.578], [8.036, 4.078, 23.815], [8.444, 7.097, 16.021], [2.785, 4.042, 21.858], [1.096, 7.906, 19.952], [8.055, 9.88, 20.127], [4.535, 0.203, 22.327], [1.032, 6.891, 23.863], [6.286, 1.319, 22.045], [6.34, 0.368, 16.193], [2.746, 3.854, 19.717], [8.036, 1.636, 23.861], [1.111, 1.157, 18.218], [2.896, 10.408, 18.171], [10.148, 10.296, 17.98], [10.237, 2.382, 17.244], [1.036, 9.33, 23.799], [0.951, 6.415, 18.529], [8.037, 0.206, 22.328], [8.024, 2.673, 19.909], [4.469, 7.936, 19.675], [6.216, 9.175, 19.659], [2.787, 2.785, 23.437], [9.786, 0.532, 15.418], [2.924, 2.603, 15.668], [2.518, 7.791, 17.875], [3.673, 5.884, 14.471], [4.548, 4.225, 15.488], [10.435, 7.283, 14.969], [4.937, 9.532, 15.645], [9.763, 4.905, 18.241], [4.744, 1.691, 16.311], [6.655, 7.68, 18.329], [4.345, 1.364, 12.817], [0.225, 4.234, 12.13], [6.216, 3.509, 16.412], [2.686, 9.118, 16.065], [4.486, 6.45, 18.263], [4.705, 6.772, 16.226], [7.762, 9.74, 15.444], [7.968, 4.613, 16.317], [0.439, 5.758, 16.292], [4.541, 10.448, 20.191], [2.835, 2.56, 17.978], [6.433, 7.928, 15.232]]}, "structure_after_r2SCAN": {"cell_angstrom": [10.5, 10.5, 29.0], "elements": "O O Si O Si O O O O O Si Si O O O O O O O Si O O Si O O O O O Si O O O O Si O Si O Si O O Si O O O Si O O O Si O Si Si Si Si Si O O O O O O O O O Si Si Si Si O Si O Si Hf O O O Hf Hf O O O O O O Hf Hf O O O O O O O O O O O O O O O Hf Hf O O Hf Hf O O Hf Hf O O O Hf O O Hf Hf Hf O Hf O O O O O Hf O O Hf Hf O Hf O O O O Hf Hf O O Hf Hf Eu Eu O Zr O Zr O O O O O O Zr Eu Zr O O O O O O Eu", "tags": "0001001101111000001110110011010100000101011001001011111111001111100000001122122121212221211112212222221121111222212211221121211222112111121211121111111111111111111111", "positions_angstrom": [[3.497, 2.172, 6.232], [4.709, 10.22, 8.559], [0.591, 2.062, 8.594], [7.336, 2.515, 8.992], [2.102, 1.363, 6.242], [1.678, 7.81, 5.134], [0.456, 2.735, 10.112], [3.543, 3.32, 11.133], [9.574, 1.588, 8.25], [8.653, 0.87, 10.583], [7.155, 3.973, 9.599], [10.238, 4.198, 10.509], [6.055, 4.13, 10.767], [1.025, 2.388, 5.577], [9.637, 4.157, 6.325], [4.038, 8.484, 5.786], [7.383, 0.137, 8.201], [5.687, 0.768, 6.392], [4.863, 7.764, 10.722], [4.549, 4.577, 11.168], [0.141, 5.664, 9.867], [10.448, 8.305, 8.867], [4.514, 1.018, 9.497], [8.622, 4.242, 10.273], [1.365, 6.654, 7.515], [8.922, 6.267, 7.946], [8.58, 7.223, 10.431], [2.354, 7.76, 9.783], [2.509, 8.99, 5.892], [8.393, 9.318, 11.994], [2.26, 10.498, 5.367], [3.126, 0.976, 10.397], [4.19, 7.248, 8.163], [8.236, 1.189, 9.069], [9.948, 6.637, 5.599], [6.011, 10.142, 7.533], [7.526, 5.428, 5.905], [3.823, 7.071, 9.702], [5.747, 3.474, 6.307], [4.582, 7.524, 13.509], [4.978, 2.168, 6.847], [9.476, 7.104, 12.996], [2.046, 7.12, 14.529], [4.911, 2.234, 8.49], [9.001, 5.64, 6.454], [6.888, 7.358, 12.515], [5.216, 6.1, 6.267], [1.629, 1.094, 7.791], [0.994, 3.44, 13.206], [0.963, 3.523, 7.954], [5.383, 7.997, 12.216], [9.653, 6.86, 9.272], [5.66, 0.647, 12.175], [3.13, 1.922, 11.753], [8.419, 7.729, 11.967], [3.851, 5.513, 10.044], [4.562, 5.206, 12.616], [1.807, 2.076, 12.679], [6.573, 4.87, 8.36], [2.074, 9.091, 7.445], [7.103, 1.043, 12.746], [5.681, 1.02, 10.61], [0.09, 3.044, 14.499], [5.469, 9.587, 12.391], [8.537, 0.418, 12.146], [6.244, 4.941, 6.753], [4.938, 7.596, 6.795], [1.471, 7.997, 8.44], [6.199, 8.6, 7.067], [1.042, 6.544, 5.916], [1.518, 5.007, 5.632], [0.704, 3.779, 6.352], [9.888, 9.104, 19.339], [4.424, 2.582, 19.768], [6.263, 6.446, 21.723], [9.763, 3.923, 21.534], [6.327, 3.752, 19.483], [8.013, 5.331, 22.016], [8.009, 9.21, 23.469], [0.983, 2.534, 19.496], [6.263, 3.922, 21.532], [7.912, 5.179, 19.805], [2.763, 6.446, 21.725], [6.016, 10.348, 17.847], [4.512, 5.332, 22.015], [1.011, 0.083, 22.001], [8.016, 6.771, 23.536], [2.199, 4.287, 13.897], [9.762, 1.203, 21.715], [6.084, 2.478, 17.926], [6.124, 4.999, 17.753], [1.568, 0.772, 15.898], [4.52, 5.108, 19.846], [4.51, 9.211, 23.473], [4.513, 6.77, 23.538], [1.032, 5.091, 19.895], [6.26, 9.174, 21.52], [4.511, 3.957, 23.484], [9.763, 6.448, 21.714], [4.51, 1.515, 23.53], [9.763, 9.177, 21.518], [6.263, 7.921, 23.106], [8.033, 6.148, 17.684], [0.336, 8.968, 15.314], [2.763, 9.172, 21.519], [9.845, 3.974, 16.136], [9.691, 3.526, 19.534], [1.085, 10.364, 19.833], [9.692, 0.79, 13.143], [1.011, 5.331, 22.014], [9.763, 7.919, 23.1], [1.013, 3.957, 23.486], [1.012, 1.515, 23.532], [7.465, 1.909, 15.526], [2.763, 7.92, 23.106], [2.762, 1.198, 21.714], [9.538, 7.379, 18.347], [2.734, 8.949, 19.404], [9.762, 2.664, 23.113], [6.262, 2.664, 23.112], [2.716, 5.158, 17.955], [4.473, 1.239, 18.292], [8.011, 3.957, 23.488], [8.497, 6.942, 15.85], [2.761, 3.922, 21.53], [1.072, 7.814, 19.67], [8.026, 9.764, 19.818], [4.511, 0.082, 22.0], [1.008, 6.77, 23.536], [6.262, 1.198, 21.717], [6.338, 0.261, 15.93], [2.743, 3.746, 19.425], [8.012, 1.515, 23.534], [1.121, 1.062, 17.997], [2.896, 10.316, 17.901], [10.134, 10.225, 17.729], [10.181, 2.364, 17.195], [1.011, 9.21, 23.472], [0.934, 6.327, 18.269], [8.012, 0.085, 22.0], [8.024, 2.597, 19.631], [4.449, 7.848, 19.41], [6.188, 9.069, 19.362], [2.762, 2.664, 23.11], [9.736, 0.473, 15.327], [2.911, 2.492, 15.372], [2.505, 7.688, 17.637], [3.626, 5.829, 14.317], [4.549, 4.154, 15.283], [10.406, 7.192, 14.8], [4.967, 9.461, 15.359], [9.759, 4.859, 18.028], [4.758, 1.59, 16.064], [6.618, 7.563, 18.042], [4.312, 1.39, 12.795], [0.145, 4.226, 12.092], [6.218, 3.4, 16.162], [2.703, 9.017, 15.765], [4.447, 6.346, 18.028], [4.611, 6.719, 16.008], [7.779, 9.607, 15.282], [7.966, 4.498, 16.131], [0.479, 5.659, 16.111], [4.532, 10.349, 19.891], [2.822, 2.451, 17.722], [6.477, 7.766, 15.053]]}, "run_times": ["melt and quench of 2 cells with the learned potential PET-MAD, 64 runs (166 atoms): 3,130 to 5,239 s each on 4 vCPUs (AMD EPYC, Intel Xeon).", "r²SCAN relaxation in VASP, 128 runs (166 atoms): 823 to 12,157 s each on 16 vCPUs (AMD EPYC, Intel Xeon).", "HSE06 single point in VASP, 4 runs (166 atoms): 1,653 to 2,322 s each on 16 vCPUs (AMD EPYC, Intel Xeon)."]}